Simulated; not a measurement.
{"defect": "a dangling bond on Ga, backed by two As and one O", "passivant": "Si in place of the Ga", "place": "0.5 Å into the GaAs from interface 2, the lower cation-terminated (001) face of GaAs under Al₂O₃", "stack": "Al₂O₃ on Ga-terminated GaAs(001)", "series": ["one dangling bond's passivants (at H121, a dangling bond on Ga, backed by two As and one O) in a stack of Al₂O₃ on Ga-terminated GaAs(001), by the passivant", "Si in place of the Ga on the dangling bonds in a stack of Al₂O₃ on Ga-terminated GaAs(001)"], "model": "The clean cell has 257 atoms and is 11.3 × 11.3 Å in the plane. It repeats 18 Å of GaAs and 13 Å of amorphous Al₂O₃, with no vacuum. The cell is a periodic stack of 18 Å of GaAs(001), at its own r²SCAN lattice in the plane, and 13 Å of amorphous Al₂O₃, of about 3.2 g/cm³. The channel's two faces have 31 Ga–O and 2 Ga–H bonds. The film has just enough oxygen to close every shell. The learned potentials NEP89 and PET-MAD melted the film and cooled it over about 140 ps, with restraints that kept the faces' chosen bonds, the layers and a small dipole, and kept it from crystallising. It was chosen from several such quenches for a clean gap and a weak field in the channel, in r²SCAN. r²SCAN made and undid 24 defects in it, to let it settle, and relaxed its atoms and its period. A real interface has many local structures, and this is only one model.", "method": "Plane-wave PAW DFT in our DFT code, with waves that fade out about a cutoff of 510 eV and end at 561, the one k-point (¼, ¼, ¼) and 0.01 eV of Gaussian smearing. The meta-GGA r²SCAN and the screened hybrid HSE06 each relaxed all the atoms, at a fixed lattice. The learned potential PET-MAD, which knows no charge, relaxed 10 starts of the bare defect and 16 with the passivant, and proposed their forms. Rough neutral single points, and then the relaxed states' orbitals, suggested which charges could be stable with the Fermi level between about -1.6 and 2.7 eV on HSE06's scale below. No charge past ±4 was tried, nor past ±2 in a cell that differs from the clean one only by an O atom or an added H. r²SCAN relaxed the likeliest forms, and any that were built by rule, with the charge +1, 0 or −1 when bare and +2, +1, 0, −1 or −2 with the passivant. HSE06 relaxed the lowest of them, and further starts. Each charge's lowest state was then solved again with a free spin and a search for lower electronic states. A charge counts only if it stays at the defect, and its periodic images are removed by this study's own solution of Komsa and Pasquarello's model for layered dielectrics. The single points are only of the charges that HSE06 holds. So small a cell can't show a shallow level. A layer's band edges are calculated apart, in the same functional on a k-mesh, and lined up by the potential at its inner atoms. They are the bulk material's, and lack a thin layer's confinement, though a monolayer's are those of the lone sheet. A crystal's have r²SCAN's shift from spin–orbit coupling, which nothing else has, and a glass's lie in the tails of its bands. No energy has vibrations or temperature.", "known_errors": "Against 10 measured activation energies of H₂'s reaction with dangling bonds and of the H's loss, with zero-point terms, HSE06 was 0.35 eV off on average (16% of their size). That missed our marks, but beat predicting no change between like cases. The others' mean misses were: HISS 0.36 eV (17%), r²SCAN 0.39 eV (18%). At the Si and Ge of a channel, its barriers counted from H₂ in the gas were on average 0.33 eV too low (21%), and its energies to free an H atom 0.48 eV too high (18%). Some of the measured barriers count from H₂ dissolved in the oxide, which could move that first error by 0.1 eV (6%) either way. Those are all in Si, SiGe, SiC or SiO₂, and no other material's, passivant's or step's energy was checked. r²SCAN's anharmonic X–H stretches were on average 2.6% from 12 measured ones, some of them on free surfaces. That failed our check, as it did no better between like cases than predicting no change. Against 10 measured levels of dangling bonds at Si and SiC under SiO₂, HSE06 was 0.58 eV off on average (28% of the gap). That failed our check, as it did no better between like cases than predicting no change. On Si its +1/0 levels were on average 0.31 eV too low (28%), and its 0/−1 levels 0.13 eV too high (12%). On SiC those of a C adatom over a second-layer C, which may not be the measured centre, were 2.01 eV too high (62%). Against 46 measured levels of main-group defects in bulk crystals, placed in the middle of such stacks' channels, HSE06 gave a value for 43, and was 0.13 eV off on average (7% of the gap). That missed our marks, but beat predicting no change between like cases. Against 24 measured levels of transition metals placed likewise, HSE06 was 0.18 eV off on average (13% of the gap). That passed our check. Against 9 measured levels in insulators, which are less surely assigned, HSE06 gave a value for 7, and was 0.54 eV off on average (8% of the insulator's calculated gap), mostly too low. That missed our marks, but beat predicting no change between like cases. Against 36 measured valence offsets at insulators, HSE06 was 0.73 eV off on average (36% of their size), mostly too low. That missed our marks, but beat predicting no change between like cases. HSE06's isotropic hyperfine couplings were a median of 22% from 9 measured ones. That missed our marks, but beat predicting no change between like cases. This stack's HSE06 barrier for holes from GaAs into amorphous Al₂O₃, as a mean over its interfaces, is 0.04 eV (1%) under the median of 3 laboratories' measurements, which span 0.7 eV. This stack's HSE06 barrier for electrons from the valence edge of GaAs into amorphous Al₂O₃, as a mean over its interfaces, is 0.83 eV (24%) under the median of 2 laboratories' measurements. A 4×4 k-mesh moved r²SCAN's formation energies of seven defects by up to 0.03 eV (about 1%) in a stack on Si that is 12 Å wide, and a Si vacancy's by 0.18 eV (about 5%) in one of 11 Å. The search for forms had one round unless the method says two, and it can miss a lower one, above all in a glass. After one round, a harder search put some charge over 0.1 eV lower in r²SCAN in 18 of 70 random defects, by 0.55 eV on average (19% of those formation energies) and up to 1.3. After two, a third round did so in 8 of 50 others, by 0.47 eV on average (23% of those formation energies) and up to 1.0. A state with fewer than two unpaired electrons had our DFT code's light search for lower electronic states, and its standard one lowered none of 180 such states. In 139 defects, VASP's r²SCAN levels on the same structures differed by 0.02 eV on average (0.8% of the first layer's HSE06 gap). In 73 cases drawn at random, a wider search from another seed found a passivated form over 0.1 eV lower in r²SCAN for 21, by up to 3.44 eV (74% of its binding energy). In 69 cases, VASP's r²SCAN binding energy on the same structures differed by 0.03 eV on average (0.5%).", "notes": ["Where a charge has rebonded, that goes into its binding and reaction energies too.", "With the passivant: In HSE06's charge −2 every held start rebonded, so that the defect left the site at which it was made, or spread into the glass. A level to a charge that stayed includes that rearrangement, which needn't be undone when the carrier returns.", "With the passivant: In HSE06's charge −1 the stack has rebonded well beyond the defect, and an atom over 5 Å away has moved by over 1 Å. Its energy and levels include that rearrangement.", "With the passivant: At a level outside the gap of GaAs, one of the two charges would in time give its carrier to those bands. It stays at the defect here, since this thin cell's gap is wider or its own atoms hold it."], "conventions": "Edges, levels and orbitals count from each functional's own valence edge of GaAs, where that layer comes nearest to the bare defect. A built-in field makes that edge vary with depth, which moves any energy that changes the charge. A binding energy is what it takes to remove the passivant, and a reaction energy is negative where passivation gives energy off. A solid element has its r²SCAN structure, a dense k-mesh, and no spin unless it's Cr, Mn, Fe, Co or Ni. A hybrid's energy for a metal is a doubtful zero, as the program often warned there of an unstable state, and its search lowered Co and Ni by 0.1 to 0.3 eV an atom. An energy at an edge or at mid-gap has the Fermi level there in GaAs, and each defect in its lowest held charge. Atoms keep their numbers in the clean stack, added ones follow those, and z runs across the layers. Each near atom is at its periodic image nearest the defect, so a bond may cross the cell's edge. An IAO charge is an atom's charge in our DFT code's intrinsic atomic orbitals.", "band_edges_eV": {"HSE06": {"GaAs": {"valence": 0.0, "conduction": 1.25}, "amorphous Al₂O₃": {"valence": -2.77, "conduction": 2.67}}, "HISS": {"GaAs": {"valence": 0.0, "conduction": 1.62}, "amorphous Al₂O₃": {"valence": -3.26, "conduction": 3.25}}, "TASK": {"GaAs": {"valence": 0.0, "conduction": 1.56}, "amorphous Al₂O₃": {"valence": -2.32, "conduction": 3.8}}, "r²SCAN": {"GaAs": {"valence": 0.0, "conduction": 0.85}, "amorphous Al₂O₃": {"valence": -2.15, "conduction": 2.22}}, "G₀W₀ from HSE06, in the bulk crystal, on HSE06's scale, with no like correction to the defect's levels": {"known_error": "G₀W₀'s edges aren't shown to be better than the hybrids'. It has no vertex terms or vibrations, its gap of Si is 1.41 eV, or 26% over the 1.12 measured at room temperature, and a start from r²SCAN made seven crystals' gaps 6 to 15% narrower.", "GaAs": {"valence": -0.58, "conduction": 0.91}}}, "reaction_energy_at_mid-gap_eV": {"exchanging atoms with Si and α-Ga": {"HSE06": 0.28, "HISS": 0.36, "r²SCAN": 0.21}}, "effect on the gap of GaAs": {"bare, it has a deep level in the gap; with the passivant, it has a deep level in the gap": ["HSE06", "HISS", "TASK", "r²SCAN"]}, "lowest_held_charges_as_the_Fermi_level_rises_through_that_gap": {"bare": {"HSE06": ["+1", "0", "−1"], "HISS": ["+1", "0", "−1"], "TASK": ["+1", "0", "−1"], "r²SCAN": ["+1", "0", "−1"]}, "passivated": {"HSE06": ["+1", "0"], "HISS": ["+1", "0"], "TASK": ["+1", "0"], "r²SCAN": ["+1", "0"]}}, "charge_transition_levels_eV": {"bare": {"+1/0": {"HSE06": 0.86, "HISS": 1.04, "TASK": 0.64, "r²SCAN": 0.54}, "0/−1": {"HSE06": 1.05, "HISS": 1.34, "TASK": 1.07, "r²SCAN": 0.8}}, "passivated": {"+2/+1": {"HSE06": -0.2, "HISS": -0.15, "TASK": -0.33, "r²SCAN": -0.42}, "+1/0": {"HSE06": 0.28, "HISS": 0.51, "TASK": 0.28, "r²SCAN": 0.11}, "0/−2": {"HSE06": 1.86, "HISS": 2.14, "TASK": 1.77, "r²SCAN": 1.57}, "−1/−2, which are never the lowest together in HSE06": {"HSE06": 1.34, "HISS": 1.63, "TASK": 1.27, "r²SCAN": 1.1}}}, "agreement_of_the_functionals": {"all_give_the_reaction_with_the_elements_one_sign": true}, "bare_at_mid-gap_in_HSE06": [{"charge": "+1", "net_spin_moment_mu_B": 0, "atoms": [{"atom": "Ga1", "bonds_angstrom": {"O117": 1.822, "As16": 2.372, "As9": 2.378}, "bond_angles_degrees": [114.7, 116.2, 123.8], "iao_charge": 0.59, "iao_charge_in_the_clean_stack": 0.39}], "largest_move_of_a_host_atom_angstrom": {"within 5 Å": 0.51, "beyond": 0.07}, "localised_orbitals": [{"eV": 1.62, "spin": "both", "filling": 0.0, "share_on_the_near_atoms": 0.55, "largest_shares": {"Ga1": 0.27, "As16": 0.05, "As9": 0.05}}], "included_correction_for_periodic_images_eV": 0.05}], "passivated_in_HSE06": [{"charge": "+2", "net_spin_moment_mu_B": 0, "atoms": [{"atom": "Si258", "bonds_angstrom": {"O117": 1.601, "As9": 2.28, "As16": 2.29}, "bond_angles_degrees": [114.6, 118.4, 123.5], "iao_charge": 0.93}], "new_bonds_angstrom": {"As9–Si258": 2.28, "As16–Si258": 2.29, "O117–Si258": 1.6}, "largest_move_of_a_host_atom_angstrom": {"within 5 Å": 0.24, "beyond": 0.21}, "localised_orbitals": [{"eV": 0.64, "spin": "both", "filling": 0.0, "share_on_the_near_atoms": 0.78, "largest_shares": {"Si258": 0.43, "As9": 0.07, "As16": 0.07}}], "included_correction_for_periodic_images_eV": 0.2}, {"charge": "+1", "net_spin_moment_mu_B": 1, "atoms": [{"atom": "Si258", "bonds_angstrom": {"O117": 1.659, "As16": 2.376, "As9": 2.379}, "bond_angles_degrees": [103.7, 110.6, 115.0], "iao_charge": 0.67}], "new_bonds_angstrom": {"As9–Si258": 2.38, "As16–Si258": 2.38, "O117–Si258": 1.66}, "largest_move_of_a_host_atom_angstrom": {"within 5 Å": 0.21, "beyond": 0.11}, "hirshfeld_spins": {"Si258": 0.51, "As9": 0.09, "As16": 0.09}, "hyperfine_couplings_MHz": [{"atom": "Si258", "isotope": "Si-29", "isotropic": -588.0, "principal_values": [-702.8, -531.5, -529.6]}, {"atom": "As9", "isotope": "As-75", "isotropic": 49.3, "principal_values": [12.8, 18.5, 116.5]}, {"atom": "As16", "isotope": "As-75", "isotropic": 52.1, "principal_values": [18.8, 23.4, 114.0]}, {"atom": "Ga18", "isotope": "Ga-69", "isotropic": 42.1, "principal_values": [30.6, 31.3, 64.5]}], "localised_orbitals": [{"eV": 0.92, "spin": "down", "filling": 0.0, "share_on_the_near_atoms": 0.78, "largest_shares": {"Si258": 0.41, "As9": 0.09, "As16": 0.09}}], "included_correction_for_periodic_images_eV": 0.05}, {"charge": "0", "net_spin_moment_mu_B": 0, "atoms": [{"atom": "Si258", "bonds_angstrom": {"O117": 1.724, "As16": 2.479, "As9": 2.5}, "bond_angles_degrees": [92.2, 101.9, 105.8], "iao_charge": 0.42}], "new_bonds_angstrom": {"As9–Si258": 2.5, "As16–Si258": 2.48, "O117–Si258": 1.72}, "largest_move_of_a_host_atom_angstrom": {"within 5 Å": 0.17, "beyond": 0.04}, "localised_orbitals": [{"eV": -0.18, "spin": "both", "filling": 1.0, "share_on_the_near_atoms": 0.58, "largest_shares": {"Si258": 0.29, "As9": 0.1, "As16": 0.08}}], "included_correction_for_periodic_images_eV": 0.0, "near_atoms_angstrom": {"Si258": [0.0, 0.0, 0.0], "O117": [1.09, -1.24, -0.51], "As16": [-1.42, -1.2, 1.64], "As9": [1.19, 1.26, 1.8], "Al238": [1.4, -1.16, -2.36], "O220": [-0.35, -1.82, -2.73], "O183": [0.66, 0.37, -3.25], "Ga4": [2.46, -2.47, 0.23], "O249": [2.98, -0.23, -1.98], "O128": [-2.94, -1.68, -1.56], "Ga8": [-2.71, -2.6, 0.12], "O126": [-3.07, 1.66, -1.4], "Al184": [-0.83, -0.45, -3.7], "Al166": [3.09, 1.53, -1.74], "O173": [1.83, 2.65, -2.16], "Ga2": [2.74, 2.88, 0.94], "Ga19": [-0.12, -2.78, 3.0]}}, {"charge": "−1", "net_spin_moment_mu_B": 1, "atoms": [{"atom": "Si258", "bonds_angstrom": {"As9": 2.42, "As16": 2.429}, "bond_angles_degrees": [97.0], "iao_charge": 0.07}, {"atom": "Al148", "bonds_angstrom": {"O228": 1.799, "O128": 1.839, "O125": 1.883, "O126": 1.9}, "bond_angles_degrees": [98.2, 102.5, 102.6, 113.5, 113.7, 121.7], "iao_charge": 1.35, "iao_charge_in_the_clean_stack": 1.35}, {"atom": "O232", "bonds_angstrom": {"Al184": 1.713, "Al212": 1.9, "Al230": 1.903}, "bond_angles_degrees": [90.8, 127.5, 132.0], "iao_charge": -0.89, "iao_charge_in_the_clean_stack": -0.86}, {"atom": "O161", "bonds_angstrom": {"Al253": 1.681, "Al166": 1.692}, "bond_angles_degrees": [117.6], "iao_charge": -0.94, "iao_charge_in_the_clean_stack": -0.9}, {"atom": "Al235", "bonds_angstrom": {"O131": 1.743, "O125": 1.768, "O249": 1.774, "O124": 1.822}, "bond_angles_degrees": [89.3, 97.5, 107.9, 113.6, 119.2, 124.6], "iao_charge": 1.34, "iao_charge_in_the_clean_stack": 1.33}, {"atom": "O228", "bonds_angstrom": {"Al148": 1.799, "Al207": 1.818, "Al212": 1.852}, "bond_angles_degrees": [104.9, 112.7, 142.1], "iao_charge": -0.9, "iao_charge_in_the_clean_stack": -0.89}], "new_bonds_angstrom": {"As9–Si258": 2.42, "As16–Si258": 2.43, "O124–Al235": 1.82}, "broken_bonds_angstrom": {"Al148–O232": 2.41, "O161–Al235": 3.07, "O228–Al235": 3.19}, "largest_move_of_a_host_atom_angstrom": {"within 5 Å": 0.37, "beyond": 1.17}, "hirshfeld_spins": {"Si258": 0.5, "Ga6": 0.08}, "hyperfine_couplings_MHz": [{"atom": "As14", "isotope": "As-75", "isotropic": 171.8, "principal_values": [157.6, 159.2, 198.7]}, {"atom": "Si258", "isotope": "Si-29", "isotropic": -58.1, "principal_values": [-193.3, 6.5, 12.3]}, {"atom": "Ga6", "isotope": "Ga-69", "isotropic": 106.9, "principal_values": [89.5, 92.6, 138.6]}, {"atom": "As9", "isotope": "As-75", "isotropic": -27.5, "principal_values": [-35.4, -29.4, -17.5]}], "localised_orbitals": [{"eV": 0.54, "spin": "up", "filling": 1.0, "share_on_the_near_atoms": 0.79, "largest_shares": {"Si258": 0.44, "Ga6": 0.08}}, {"eV": 1.87, "spin": "down", "filling": 0.0, "share_on_the_near_atoms": 0.62, "largest_shares": {"Si258": 0.29, "Ga6": 0.11, "As14": 0.05}}], "included_correction_for_periodic_images_eV": 0.01}, {"charge": "−2", "net_spin_moment_mu_B": 0, "atoms": [{"atom": "Si258", "bonds_angstrom": {"As16": 2.479, "As9": 2.492, "Ga6": 2.696}, "bond_angles_degrees": [91.9, 98.0, 108.6], "iao_charge": -0.04}, {"atom": "Al148", "bonds_angstrom": {"O228": 1.798, "O126": 1.835, "O128": 1.841, "O125": 1.866}, "bond_angles_degrees": [100.9, 103.7, 103.8, 110.8, 112.1, 122.5], "iao_charge": 1.35, "iao_charge_in_the_clean_stack": 1.35}, {"atom": "O232", "bonds_angstrom": {"Al184": 1.7, "Al212": 1.862, "Al230": 1.886}, "bond_angles_degrees": [91.1, 131.2, 132.4], "iao_charge": -0.9, "iao_charge_in_the_clean_stack": -0.86}, {"atom": "O161", "bonds_angstrom": {"Al253": 1.679, "Al166": 1.696}, "bond_angles_degrees": [118.6], "iao_charge": -0.95, "iao_charge_in_the_clean_stack": -0.9}, {"atom": "Al235", "bonds_angstrom": {"O131": 1.75, "O125": 1.764, "O249": 1.773, "O124": 1.815}, "bond_angles_degrees": [89.2, 98.7, 108.7, 113.3, 118.6, 123.9], "iao_charge": 1.34, "iao_charge_in_the_clean_stack": 1.33}, {"atom": "O228", "bonds_angstrom": {"Al148": 1.798, "Al207": 1.809, "Al212": 1.857}, "bond_angles_degrees": [105.6, 114.4, 140.0], "iao_charge": -0.9, "iao_charge_in_the_clean_stack": -0.89}], "new_bonds_angstrom": {"Ga6–Si258": 2.7, "As9–Si258": 2.49, "As16–Si258": 2.48, "O124–Al235": 1.82}, "broken_bonds_angstrom": {"Al148–O232": 2.56, "O161–Al235": 3.05, "O228–Al235": 3.23}, "largest_move_of_a_host_atom_angstrom": {"within 5 Å": 0.57, "beyond": 1.19}, "localised_orbitals": [{"eV": 0.87, "spin": "both", "filling": 1.0, "share_on_the_near_atoms": 0.69, "largest_shares": {"Si258": 0.37, "Ga6": 0.13, "As14": 0.08}}], "included_correction_for_periodic_images_eV": 0.15}], "higher_forms_with_the_passivant": {"charge −1": {"r²SCAN": [{"eV_higher": 0.37, "net_spin_moment_mu_B": 1, "new_bonds_angstrom": {"As9–Si258": 2.42, "As16–Si258": 2.43}}]}}, "run_times": ["r²SCAN relaxation in our DFT code, 5 runs (256 to 257 atoms): 99 to 469 s each on 16 vCPUs (AMD EPYC, Intel Xeon).", "search of the defect's forms with the learned potential PET-MAD, 2 runs (256 atoms): 192 to 210 s each on 16 vCPUs (AMD EPYC).", "r²SCAN single point with a search for lower states in our DFT code, 4 runs (256 to 257 atoms): 109 to 288 s each on 32 vCPUs (AMD EPYC).", "r²SCAN rough single points on the proposed forms in our DFT code, 3 runs (256 atoms): 42 to 324 s each on 16 vCPUs (AMD EPYC, Intel Xeon).", "HSE06 relaxation in our DFT code, 4 runs (256 to 257 atoms): 23 to 37 s each on one H200.", "HSE06 single point with a search for lower states in our DFT code, 3 runs (256 to 257 atoms): 46 to 60 s each on one H200.", "HSE06 single point with a search for lower states in our DFT code, 6 runs (256 atoms): 49 to 66 s each on one H100.", "HISS single point with a search for lower states in our DFT code, 4 runs (256 to 257 atoms): 77 to 120 s each on one H200.", "TASK single point with a search for lower states in our DFT code, 4 runs (256 to 257 atoms): 106 to 239 s each on 32 vCPUs (AMD EPYC).", "r²SCAN relaxation in our DFT code, 12 runs (256 to 257 atoms): 13 to 32 s each on one H100.", "r²SCAN single point with a search for lower states in our DFT code, 5 runs (256 atoms): 15 to 24 s each on one H100.", "HSE06 relaxation in our DFT code, 5 runs (256 atoms): 19 to 34 s each on one H100.", "HISS single point with a search for lower states in our DFT code, 5 runs (256 atoms): 64 to 69 s each on one H100.", "TASK single point with a search for lower states in our DFT code, 5 runs (256 atoms): 15 to 18 s each on one H100."]}